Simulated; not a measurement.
{"formula": "La3Cu3Sb4", "space_group": "I-43d", "property": "point defect", "of": {"defect": "interstitial Cu"}, "method": {"name": "r²SCAN supercell at one k-point, searched from several starting structures in PBEsol, corrected for its size, and set against HSE06's band edges", "program": "VASP 6.6.1, with our DFT code for the band edges and the permittivity, and pydefect 0.10.1 for the correction"}, "notes": ["Only its likeliest places were calculated, so a lower one may have been missed. Only the nearest neighbours are listed, so longer bonds may be left out."], "caution": "Some of these results are doubtful; see the notes after them.", "values": {"host_band_gap_eV": 0.54, "stable_charges": [1, 0], "transition_levels": [{"charges": "+1/0", "above_valence_band_eV": 0.53, "below_conduction_band_eV": 0.01, "kind": "shallow donor"}], "formation_energy_with_fermi_level_at_valence_band_top_eV": {"+1": 1.01, "0": 1.54}, "formation_energy_with_fermi_level_in_mid_gap_eV": 1.28, "growth_for_these_energies": {"favours_the_defect": "most", "chemical_potentials_from_elements_at_0_K_eV": {"Cu": 0.0}, "in_equilibrium_with": ["elemental Cu"]}, "opposite_growth": {"chemical_potentials_from_elements_at_0_K_eV": {"Cu": -0.03}, "in_equilibrium_with": ["solid LaSb from the Materials Project", "solid LaCuSb₂ from the Materials Project"], "adds_to_formation_energy_eV": 0.03}}, "structure": {"cell": {"a": 9.888}, "sites": [["La", "12a", 0.375, 0, 0.25], ["Cu", "12b", 0.875, 0, 0.25], ["Sb", "16c", 0.0779, 0.0779, 0.0779]], "relaxed_in": "r²SCAN", "starting_structure": "a calculated one from the Materials Project"}, "ground_state": {"method": "r²SCAN", "program": "our DFT code", "energy_above_hull_meV_per_atom": 0, "magnetic_order": "none"}, "notes_on_the_results": {"notes": ["Charges from +3 to −1 were calculated, in a supercell of 60 atoms whose images lie 9.9 Å apart. There, at one mean-value k-point, away from Γ, VASP relaxed nine defect structures with PBEsol, and then, with r²SCAN, the best at each charge that the defect held. A relaxation stops, often at its first step in the second functional, once it is predicted to gain under 4 meV more in the first or 8 meV in the second, and that gain is counted. One that runs out of steps may have up to 50 meV left. The size correction (after Kumagai and Oba) uses a static permittivity of 25, from our DFT code's perturbation theory with r²SCAN. That functional gives this crystal a direct gap of only 0.43 eV, so the permittivity is a rough one, from a coarse k-mesh that avoids the points of high symmetry.", "Aligned by the mean electrostatic potential, HSE06's valence-band top lies 0.15 eV below r²SCAN's, and its conduction-band bottom 0.02 eV below r²SCAN's, whose gap is 0.41 eV with the supercell's settings. These values leave out spin–orbit coupling, which narrows the ground state's gap by 0.10 eV. Unless it is said below, a deep level stays put while those edges move, so its depth changes by that edge's shift.", "The level (+1/0) is shallow: no deeper state of its electron was found by a search that began in PBEsol, and a hydrogen-like model with a calculated band mass of 0.29 free-electron masses binds it by under 0.01 eV.", "At a charge of +1, it has 2 Sb at 2.37 to 2.43 Å, 3 La at 2.84 to 2.88 Å and 1 Cu at 2.87 Å.", "Where Cu has a partly filled d or f shell, its levels are less sure, since r²SCAN misplaces such a shell. Much of the conduction-band bottom lies on La, whose 4f levels r²SCAN misplaces, so the defect's levels are less sure than usual.", "The remaining notes are on the crystal's structure and ground state.", "The ground state's band edges weren't searched for again with spin–orbit coupling, so its gap with that may be too wide.", "In r²SCAN, a gap as narrow as this crystal's is often half the real one, or less."], "on_the_method": {"known_error": "This sort of defect wasn't checked systematically, but donors' levels deeper than 0.1 eV were 0.4 eV from measured ones on average, and anion vacancies' 0.6 eV; formation energies were 0.5 eV off for Schottky and Frenkel pairs, nearly all in halides, and a like calculation of neutral oxygen vacancies was 0.8 eV off."}}, "run_times": {"this_property": ["Our DFT code, r²SCAN single point (20 atoms, 3×3×3 k-mesh): 12 s on 4 vCPUs (Intel Xeon 6975P-C).", "Our DFT code, HSE06 single point with band energies (20 atoms, 32 k-points, bands at 1 k-point): 5.2 min on 16 vCPUs (Intel Xeon).", "Our DFT code, r²SCAN single point with band energies (20 atoms, 4×4×4 k-mesh, bands at 4 k-points): 39 s on 4 vCPUs (Intel Xeon).", "Our DFT code, r²SCAN DFPT permittivity and Born charges with their ground state (20 atoms, 3×3×3 k-mesh): 15 min on 16 vCPUs (Intel Xeon).", "Our DFT code, r²SCAN DFPT Γ-point phonons with their ground state (20 atoms, 3×3×3 k-mesh): 24 min on 16 vCPUs (AMD EPYC).", "pydefect, finite-size charge corrections, 9 runs: 2 to 3 s each on 4 vCPUs (AMD EPYC), summing to 25 s.", "Its runs, timed or not, include those on the perfect crystal, and any on an element, but not those behind its hull of competing phases."]}}